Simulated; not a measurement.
{"formula": "Ga2O3", "space_group": "C2/m", "property": "point defect", "of": {"defect": "Pb on Ga's site", "site": ["Ga", "4i", 0.3413, 0, 0.1855]}, "method": {"name": "HSE06 supercell at one k-point, with the atoms relaxed from where r²SCAN left them after a search in PBEsol, and corrected for its size, with r²SCAN's changes of energy in a larger supercell of 160 atoms", "program": "VASP 6.6.1, with our DFT code for the band gap and the permittivities, and pydefect 0.10.1 for the correction", "known_error": "This sort of defect wasn't checked systematically, but donors' levels deeper than 0.1 eV were 0.3 eV from measured ones on average, and anion vacancies' 0.5 eV; those tests had no larger supercell and no relaxation in the hybrid. This method failed a later check on impurities of many sorts, though it would have passed without the cases in Ge. It missed 11 of 52 measured levels, and we allowed at most a fifth. With each missed one put at a band edge, it was off by 17% of the gap on average, and a guess of mid-gap by 24%. That leaves out 54 more, which it hadn't settled or hadn't been run for. Of the 33 in hosts other than Ge it missed 2, and was off by 9%, against that guess's 24%."}, "notes": ["Spin–orbit coupling is left out, and could move a level in the 6p shell of Pb by half an eV or more, though hardly one in its 6s shell.", "Only the nearest neighbours are listed, so longer bonds may be left out. An element's sites are numbered in the order in which the structure lists them.", "The remaining notes are on the crystal's structure and ground state.", "The gap in r²SCAN is typically 20 to 30% too narrow, by our tests."], "caution": "Some of these results are doubtful; see the notes after them.", "structure": {"cell": {"a": 12.255, "b": 3.039, "c": 5.808, "beta": 103.81}, "sites": [["Ga", "4i", 0.0905, 0, 0.2948], ["Ga", "4i", 0.3413, 0, 0.1855], ["O", "4i", 0.1642, 0, 0.6092], ["O", "4i", 0.1733, 0, 0.0635], ["O", "4i", 0.4963, 0, 0.7562]], "relaxed_in": "r²SCAN", "starting_structure": "a measured one from the Crystallography Open Database"}, "values": {"host_band_gap_eV": 4.21, "stable_charges": [1, -1], "further_charges_may_be_stable": true, "transition_levels": [{"charges": "+1/-1", "above_valence_band_eV": 3.4, "below_conduction_band_eV": 0.81}]}, "ground_state": {"method": "r²SCAN", "program": "our DFT code", "energy_above_hull_meV_per_atom": 0, "magnetic_order": "none"}, "notes_on_the_results": {"notes": ["Charges from +1 to −1 were calculated, in a supercell of 80 atoms whose images lie 9.5 Å apart. There, at one mean-value k-point, away from Γ, VASP relaxed 30 defect structures with PBEsol, and then, with r²SCAN, the best at each charge that the defect held. A relaxation stops, often at its first step in the second functional, once it is predicted to gain under 4 meV more in the first or 8 meV in the second, and that gain is counted. One that runs out of steps may have up to 50 meV left. The size correction (after Kumagai and Oba) uses a static permittivity of 10.0 to 12.4 by axis. Each of two sites of Ga had its own search through the charges. The numbers here are for the site Ga2, on which the defect costs least in r²SCAN, to within 0.05 eV, at a charge of 0.", "VASP then relaxed the perfect cell and three of the defect's structures in HSE06, on the same lattice. The perfect cell's atoms moved by up to 0.01 Å, which gained 0.03 eV, and the defect's structures were given the same moves beforehand. The valence-band top is the perfect cell's highest level, moved by r²SCAN's step from its k-point to the true top. The gap of 4.21 eV is HSE06's by our DFT code on r²SCAN's structure, plus the 0.03 eV by which relaxing widened it at the cell's k-point.", "With r²SCAN, VASP also relaxed the states that are stable or nearly so in a larger supercell, of 160 atoms whose images lie 12.2 Å apart, and corrected them likewise. That changed their energies by 0.00 eV at +1, −0.03 eV at 0 and −0.07 eV at −1. HSE06 wasn't run in that cell, and its energies at those charges are given the same changes.", "As the Fermi level rises through the gap, the defect's charge goes from +1 to −1. (+1/−1) lies 3.40 eV above the valence-band top and 0.81 eV below the conduction-band bottom. It takes more than one electron at once, but there the charge 0 lies 0.02 eV higher, so near that a negative U isn't shown.", "Counting from the valence-band top, the study from r²SCAN's energies, in HSE06's gap of 4.18 eV on r²SCAN's structure, has (+1/0) at 3.31 eV; (0/−1) at 3.38 eV.", "At a charge of +1, it has 6 O at 2.08 to 2.19 Å, where Ga had 6 O at 1.94 to 2.08 Å. At a charge of −1, it has 6 O at 2.28 to 2.45 Å, where Ga had 6 O at 1.94 to 2.08 Å, and lies 0.3 Å off the site.", "The defect's own relaxation in HSE06 gained 0.03 eV at +1, 0.04 eV at 0 and 0.04 eV at −1.", "The following capture's numbers are only for information, and aren't settled, since one of its two states isn't counted as stable. At a charge of −1 the defect can capture a hole from the valence-band top, which frees 3.38 eV. The atoms then move, by 2.1 amu^½ Å in mass-weighted distance, and give 1.04 eV to phonons, so the emission peaks at 2.34 eV. Of that relaxation, 0.35 eV is the correction for the cell's size, mostly for the ions' polarisation beyond it. The motion and its forces are only those within the cell. By the forces that set off that motion, the phonons' mean energy is 60 meV, and so the Huang–Rhys factor is 17. That makes the band 0.59 eV wide at half its height in the cold, and 0.65 eV at 300 K. The two states' parabolas cross 1.3 eV up, which is the classical barrier to capture without light. Any error in HSE06's gap passes into these energies. This capture is at the level (0/−1), 3.38 eV above the valence-band top and 0.83 eV below the conduction-band bottom. That isn't among the levels above, since the state at a charge of 0 misses being stable by 0.02 eV where it comes nearest. In that state, with one unpaired electron and 61% of the atoms' spin on one Pb and two O, it has 6 O at 2.18 to 2.33 Å, where Ga had 6 O at 1.94 to 2.08 Å.", "The levels on the other site are only for information, and are from r²SCAN's energies in the first supercell, counted from HSE06's valence-band top. On Ga1 it costs 0.56 eV more in mid-gap, and has (+1/0) at 2.97 eV; (0/−1) at 3.52 eV.", "HSE06 often makes so wide a gap too narrow, by a few tenths of an eV or, in the widest, by over 2 eV, so levels may lie further from one edge or both than is given, and one just inside the true gap may be missed.", "The functionals r²SCAN, HSE06 and DD-RSH-CAM agree that this defect can turn positive (a donor level) or negative (an acceptor level), but not on its charges: in r²SCAN it is stable at a charge of +1, 0 and −1; in HSE06 and DD-RSH-CAM at +1 and −1. A level counts here however deep it is, and needn't dope the crystal. Further charges may be stable in HSE06 and DD-RSH-CAM. The one level that can be compared is (+1/−1): HSE06 and DD-RSH-CAM put it 81% and 79% of the way up their gaps, and differ by 2% of the gap. These results aren't independent: each hybrid starts from r²SCAN's structures and spins and tries no other charge, and r²SCAN takes HSE06's band edges.", "Across a series of dopants on Ga's site in this crystal, r²SCAN and HSE06 agree on the trend of the levels that both give as values. Among 8 dopants, 25 pairs of those levels have the same charges and lie at least 5% of the gap apart in some functional, and both put 25 of these pairs in the same order. That leaves out any level that one of them doesn't settle, on which they may agree less. On whether a dopant can turn positive, negative, both or neither anywhere in the gap, they agree for 9 of the 10 whose stable charges both give. DD-RSH-CAM has too few of those levels to be compared."]}, "run_times": {"this_property": ["Our DFT code, r²SCAN single point (10 atoms, 96 k-points): 14 s on 4 vCPUs (Intel Xeon).", "Our DFT code, HSE06 single point with band energies (10 atoms, 72 k-points, bands at 5 k-points): 32 s on 16 vCPUs (Intel Xeon).", "Our DFT code, r²SCAN single point with band energies (10 atoms, 200 k-points, bands at 4 k-points): 5 s on 4 vCPUs (Intel Xeon).", "Our DFT code, r²SCAN DFPT Γ-point phonons, permittivity and Born charges with their ground state (10 atoms, 96 k-points, further k-points of its own for the field's response): 20 s on 16 vCPUs (Intel Xeon).", "pydefect, finite-size charge corrections, 33 runs: 2 to 4 s each on 4 vCPUs (AMD EPYC), summing to 89 s.", "Its runs, timed or not, include those on the perfect crystal, and the semilocal search for the defect's structures."]}}